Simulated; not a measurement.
{"material": "amorphous Si₈₉B₁₁ at 2.244 g/cm³", "nominal_atomic_percent": {"B": 11.0, "Si": 89.0}, "how_its_cells_were_made": "Learned potentials (NEPs) cooled 6 melts of about 100 atoms (starting temperature 2500 to 2900 K) at 5.4 to 360 K/ps, at the stated density. Of several coolings of each, the amorphous one of lowest energy was annealed by the learned potential PET-MAD. The amorphous ones were 3 from NEP89 and 3 from the NEP fitted to PBEsol. VASP, in r²SCAN+rVV10 without spin, then relaxed each glass's atoms at 0 K. Springs hindered gas molecules from forming while it was hot. The density is an input. So fast a quench leaves far more dangling bonds than a real film has, and the composition may really crystallise or unmix.", "cell": "Number 2 of 6. One cell's values scatter about the glass's.", "atoms_in_the_cell": {"B": 10, "Si": 88}, "structure": {"method": "A learned potential's quench, last relaxed in r²SCAN+rVV10 by our DFT code.", "cubic_cell_side_angstrom": 12.405, "positions_angstrom": {"B": [[12.33, 5.74, 8.32], [0.6, 0.54, 9.62], [0.84, 8.31, 10.67], [5.45, 1.13, 4.37], [0.7, 4.47, 7.43], [9.02, 5.16, 0.15], [2.21, 3.91, 10.65], [6.28, 9.86, 5.71], [4.74, 10.5, 6.07], [11.47, 7.39, 1.26]], "Si": [[7.74, 8.54, 1.76], [10.14, 2.86, 10.02], [3.8, 0.79, 9.16], [9.59, 4.15, 6.93], [3.53, 10.09, 7.78], [7.37, 0.7, 4.98], [5.27, 2.13, 2.54], [3.76, 3.99, 12.01], [1.77, 11.07, 0.06], [3.58, 6.97, 6.03], [10.89, 9.84, 8.04], [8.98, 1.7, 1.4], [0.2, 7.07, 12.05], [5.72, 6.45, 6.98], [3.2, 0.48, 11.9], [6.7, 1.62, 0.71], [1.93, 11.95, 8.28], [1.2, 2.69, 1.87], [10.03, 8.82, 1.01], [11.7, 3.04, 6.9], [10.87, 10.84, 1.97], [0.61, 4.8, 11.55], [6.14, 7.89, 10.36], [8.58, 11.46, 11.32], [10.13, 12.12, 7.71], [2.65, 3.36, 4.71], [0.9, 10.55, 2.25], [7.05, 5.14, 0.33], [10.65, 6.24, 7.25], [1.97, 1.86, 10.35], [5.38, 5.94, 9.27], [3.06, 5.59, 9.65], [2.13, 8.27, 7.37], [6.34, 5.71, 3.86], [1.92, 11.92, 4.03], [1.25, 7.06, 9.13], [4.7, 2.61, 5.57], [9.34, 5.79, 3.62], [11.32, 5.02, 9.9], [6.23, 7.39, 0.25], [4.44, 9.56, 9.92], [4.53, 9.38, 2.62], [11.39, 8.8, 4.58], [4.46, 2.68, 7.97], [7.75, 7.51, 3.9], [0.91, 11.58, 6.1], [7.55, 10.86, 4.39], [11.29, 1.93, 4.83], [7.98, 0.73, 7.43], [3.69, 5.59, 1.38], [8.32, 2.92, 8.49], [2.33, 3.71, 8.45], [3.95, 7.89, 0.84], [2.6, 9.05, 11.47], [11.47, 1.4, 8.68], [0.25, 9.39, 6.46], [0.83, 6.27, 3.98], [9.78, 3.28, 12.32], [11.77, 9.68, 10.26], [1.06, 1.72, 3.95], [9.63, 9.34, 11.17], [0.32, 8.24, 2.7], [4.23, 11.92, 4.7], [5.16, 11.71, 10.61], [2.1, 4.66, 2.81], [11.83, 3.76, 0.86], [6.18, 4.47, 5.74], [10.34, 12.39, 0.27], [12.3, 11.84, 11.16], [6.55, 10.53, 2.21], [9.08, 2.03, 3.84], [7.23, 12.18, 9.47], [6.21, 3.7, 9.25], [6.59, 11.77, 0.15], [8.42, 7.83, 9.82], [10.46, 5.66, 1.55], [7.3, 8.17, 6.2], [11.08, 12.19, 5.61], [8.41, 4.04, 4.88], [6.01, 3.39, 11.56], [11.09, 6.52, 4.95], [9.96, 10.66, 4.17], [5.68, 4.47, 2.11], [4.42, 8.88, 4.82], [9.48, 6.04, 10.89], [3.37, 2.18, 1.08], [1.91, 5.25, 5.88], [9.26, 8.12, 7.65]]}}, "density": {"method": "It's an input.", "g_per_cm3": 2.24}, "pressure": {"method": "The static pressure at that density, in r²SCAN+rVV10 by our DFT code.", "known_error": "It was within 1.5 GPa of VASP's in 19 films. It depends on the quench, and isn't a prediction of a deposited film's stress.", "gpa": -2.5}, "thermal_conductivity": {"method": "Calculated by the harmonic theory of Allen and Feldman, in r²SCAN+rVV10 without spin, by our plane-wave PAW DFT code. That relaxed the cell's atoms again at its volume, to 0.003 eV/Å, and found its force constants by perturbation theory, at 500 eV and the k-point (¼, ¼, ¼). They were interpolated to 4×4×4 wavevectors. The long-ranged forces of the Born charges are left out in this cell, where the filled and empty levels at that k-point, which may be a defect's, lie within 0.5 eV, and the levels there are smeared by 0.05 eV. A mode's diffusivity sums its couplings to the others by the heat flux, and we gave that sum's delta function a Gaussian's standard deviation of 1.1 meV, which is four spacings of the lower half of the modes. The modes have Bose–Einstein statistics, and the structure is frozen at every temperature. Anharmonicity, the long free paths of sound waves, any electrons' heat and a film's interfaces are left out.", "known_error": "It failed its check, and can read far too low. For 17 films of silicon nitride, silicon and carbon at room temperature, it gave a median 0.7 of the measured value, and 0.4 to 1.0 for eight in ten. It told them apart no better than one constant does. Hydrogenated silicon came out at a third of the measured value, and a bulk diamond-like carbon at under a tenth. Three carbon films read 0.8 to 1.5 at room temperature, and 0.4 to 0.9 at 100 K.", "cautions": ["Some of these results are doubtful; see the notes after them."], "at_300_k_w_per_m_k": 0.739, "along_x_y_and_z_at_300_k_w_per_m_k": [0.772, 0.674, 0.772], "by_temperature_w_per_m_k": {"100 K": 0.446, "150 K": 0.588, "200 K": 0.666, "250 K": 0.711, "300 K": 0.739, "400 K": 0.77, "500 K": 0.785, "600 K": 0.794}, "notes_on_the_results": {"cautions": ["In this cell, halving or doubling the Gaussian changes the value at 100 K by 14%."]}}, "run_times": ["r²SCAN+rVV10 relaxation, perturbation theory and Allen–Feldman sums in our DFT code (98 atoms): 720 s on 16 vCPUs (AMD EPYC)."]}